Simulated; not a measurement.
{"formula": "ScPt6Al", "space_group": "P4/mmm", "property": "relaxed structure and formation energy", "method": {"name": "r²SCAN", "program": "our DFT code", "known_error": "On alloys and other crystals with few anions or none in our tests, it missed measured formation enthalpies by 0.05 eV per atom and volumes by 1.5% on average. Its competing phases and elements may have used any of our builds. Put on one zero, their energies agreed within 0.13 meV per atom in nine of ten, but about one magnetic run in fifty ended in another state."}, "notes": ["A learned potential took the relaxation's first steps, and DFT finished it. No distortion of lower symmetry was looked for, except any that an order of spins or orbitals brings, so the crystal may be unstable against one.", "The values with spin–orbit coupling rest on a further run, with no atom moved. All the others leave it out. In our tests on six compounds, our DFT code and VASP differed by 0.01 eV per atom on average in the coupling's effect on the formation energy.", "The hull is built from a list of measured and predicted phases of these elements, in the same method. Most of those were relaxed by a learned potential and then loosely by DFT, which in a few left the potential's cell as it was.", "In our tests the cohesive energies of 22 transition metals missed by 0.4 eV per atom on average, and a compound carries its elements' errors in proportion.", "The states at the Fermi level are averaged over about 0.1 eV.", "A label such as Pt1 counts that element's sites, in the structure's order.", "The formation energy is relative to hcp Sc (ferromagnetic in r²SCAN, unlike the real metal; the moments lower that metal by about 40 meV per Sc atom), fcc Pt and fcc Al.", "Our list of phases has no other structure of this formula, so none was compared."], "structure": {"cell": {"a": 3.946, "c": 7.829}, "sites": [["Sc", "1a", 0, 0, 0], ["Pt", "1c", 0.5, 0.5, 0], ["Pt", "1d", 0.5, 0.5, 0.5], ["Pt", "4i", 0, 0.5, 0.2569], ["Al", "1b", 0, 0, 0.5]], "relaxed_in": "r²SCAN", "before_relaxation": {"source": "a calculated one from the Alexandria database", "space_group": "P4/mmm", "cell": {"a": 3.98, "c": 7.873}, "sites": [["Sc", "1a", 0, 0, 0], ["Pt", "1c", 0.5, 0.5, 0], ["Pt", "1d", 0.5, 0.5, 0.5], ["Pt", "4i", 0, 0.5, 0.2568], ["Al", "1b", 0, 0, 0.5]]}}, "values": {"formation_energy_eV_per_atom": -0.925, "energy_above_hull_meV_per_atom": 3, "cohesive_energy_eV_per_atom": 6.14, "band_gap_eV": 0.0, "states_at_fermi_level_per_eV_per_atom": 0.65, "unenhanced_sommerfeld_coefficient_mJ_per_K2_per_mol_of_atoms": 1.52, "density_g_per_cm3": 16.93, "volume_Å3_per_atom": 15.23, "magnetic_order": "none", "formation_energy_with_spin_orbit_eV_per_atom": -0.894, "band_gap_with_spin_orbit_eV": 0.0, "states_at_fermi_level_with_spin_orbit_per_eV_per_atom": 0.67, "dimensions_of_bonding": 3, "is_polar": false, "nearest_neighbours_Å": {"Pt–Al": 2.74, "Pt–Pt": 2.74, "Sc–Pt": 2.79}, "neighbours": {"Sc": "12 Pt (4 at 2.79 and 8 at 2.82 Å) [cuboctahedron]", "Pt1": "4 Sc at 2.79 Å and 8 Pt at 2.82 Å [cuboctahedron]", "Pt2": "8 Pt at 2.74 Å and 4 Al at 2.79 Å [cuboctahedron]", "Pt3": "8 Pt (2 at 2.74, 4 at 2.79 and 2 at 2.82 Å), 2 Al at 2.74 Å and 2 Sc at 2.82 Å [cuboctahedron]", "Al": "12 Pt (8 at 2.74 and 4 at 2.79 Å) [cuboctahedron]"}, "shortest_distances_of_other_pairs_Å": {"Sc–Al": 3.91, "Sc–Sc": 3.95, "Al–Al": 3.95}, "lowest_mixture_of_other_formulas": [{"formula": "Pt3Al", "space_group": "P4/mbm", "share_of_atoms": 0.5, "formation_energy_eV_per_atom": -0.736, "structure_is_from": "the Materials Project"}, {"formula": "ScPt3", "space_group": "Pm-3m", "share_of_atoms": 0.5, "formation_energy_eV_per_atom": -1.119, "structure_is_from": "the Materials Project"}], "energy_above_that_mixture_meV_per_atom": 3}, "notes_on_the_results": {"notes": ["The relaxed crystal is itself among the listed phases, one from Alexandria.", "No lower state came from starting with parallel or opposed spins."]}, "run_times": {"relaxation_and_ground_state": ["The learned potential PET-MAD, first guess at the structure, which DFT may not use (8 atoms): 15 s on 4 vCPUs (AMD EPYC).", "Our DFT code, r²SCAN single point, 11 runs (8 atoms): from 7 s (294 k-points, light settings) to 18 s (294 k-points, spin-polarised, light settings) on 4 vCPUs (AMD EPYC), summing to 2.4 min.", "Our DFT code, r²SCAN relaxation (8 atoms, 294 k-points, 5 steps): 14 s on 4 vCPUs (AMD EPYC).", "Our DFT code, r²SCAN relaxation (8 atoms, 810 k-points, 4 steps): 12 s on 16 vCPUs (AMD EPYC).", "Our DFT code, r²SCAN single point with band energies (8 atoms, 384 k-points, bands at 186 k-points): 18 s on 4 vCPUs (AMD EPYC).", "Our DFT code, r²SCAN single point with density of states (8 atoms, 144 k-points, 1,152-point k-mesh for the density of states): 16 s on 4 vCPUs (AMD EPYC).", "Our DFT code, r²SCAN+SOC single point with density of states (8 atoms, 144 k-points, 1,152-point k-mesh for the density of states): 17 s on 16 vCPUs (AMD EPYC).", "Together these used 21 vCPU-minutes."]}}